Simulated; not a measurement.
{"formula": "Y6In5Al", "space_group": "Cmmm", "property": "Bader charges", "method": {"name": "r²SCAN, with Bader's analysis of the density", "program": "our DFT code", "known_error": "In our tests on over 100 crystals, our DFT code's and VASP's mean charges of an element differed by 0.01 e in the median, and by about 0.3 e at most, in perchlorates, where our DFT code's match a calculation with all the electrons."}, "notes": ["Sites are numbered by element in the order of the structure's list, and are given only where an element's atoms differ by 0.05 e or more.", "A Bader charge is not an oxidation state: in a salt it's usually smaller, and in an alloy it also counts how the atoms share the space.", "Our own script averages the atoms' charges, and gives any maximum of the density on a bond between two like atoms of a non-metal or metalloid to those atoms.", "Electrons between the atoms, as in an electride, count as an atom's unless the density has a maximum there."], "values": {"mean_charges_e": {"Y": 1.39, "In": -1.39, "Al": -1.41}, "charges_of_unlike_sites_e": {"In1": -1.42, "In2": -1.36, "In3": -1.4}, "mean_basin_volumes_Å3": {"Y": 18.5, "In": 33.8, "Al": 31.8}}, "structure": {"cell": {"a": 5.278, "b": 15.831, "c": 7.459}, "sites": [["Y", "4k", 0, 0, 0.2545], ["Y", "8n", 0, 0.3358, 0.2522], ["In", "2b", 0.5, 0, 0], ["In", "4i", 0, 0.1678, 0], ["In", "4j", 0, 0.1679, 0.5], ["Al", "2c", 0.5, 0, 0.5]], "relaxed_in": "r²SCAN", "starting_structure": "a calculated one from the Alexandria database"}, "ground_state": {"method": "r²SCAN", "program": "our DFT code", "energy_above_hull_meV_per_atom": 41, "magnetic_order": "none"}, "run_times": {"this_property": ["Our DFT code, r²SCAN single point with Bader charges (12 atoms, 320 k-points): 13 s on 16 vCPUs (AMD EPYC)."]}}